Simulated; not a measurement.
{"formula": "Cr2B3", "space_group": "Cmcm", "property": "barrier to an atom's migration", "of": {"atom": "B", "mechanism": "vacancy", "path": "the easiest that leads in all three directions"}, "method": {"name": "r²SCAN in a supercell, on paths from nudged elastic bands in the learned potential PET-OMat", "program": "The DFT code, with UPET 0.3.1 and ASE 3.30 for the paths"}, "notes": ["The barrier is the least energy, above the lowest form of one isolated vacancy, at which the hops that were found join into one network in three directions. The energy to make the vacancy, its binding to other defects, and zero-point motion are left out.", "The supercell has 120 atoms and repeats every 9.0 Å, with the crystal's lattice held. The vacancy is neutral, since the crystal is a metal.", "The potential's own figures and the size corrections come from structures that the learned potential PET-OMat relaxed and DFT didn't. The potential was trained on PBE.", "Each energy has its own size correction, for the strain between the defect and its periodic copies, which the potential finds in a cell of 240 atoms.", "The limiting hop is that of DFT's path, and needn't be the one that sets the potential's own barrier.", "An element's sites are numbered in the order in which the structure lists them.", "The search follows a limited number of forms and hops, and can miss a lower path.", "Fixed settings of the search for hops, unless a run says otherwise: BFGS relaxes the defect's forms to 0.015 eV/Å or for 150 steps, whichever comes first. Each hop is first relaxed halfway along, in up to 5 of the roomiest ways past the atoms in between. Only hops that may bear on a barrier, and a few more, get a band, by one of those ways. Another way gets one only if its middle lies below that band's top, so a lower way can be missed. A band starts with 5 to 9 images between its ends, and has springs of 1 eV/Å² and the improved tangent. FIRE moves it to 0.3 eV/Å or for 25 steps, and then, with its top image climbing and looser limits for the others, to 0.04 eV/Å or for 80 steps. A band that passes a resting place is split there. A top image that hasn't settled is then moved on its own, by BFGS. A hop is given up if its ends relax to other places, if over 0.12 eV/Å is left on its top image, or if an atom jumps over 2.2 Å between images. In a larger cell BFGS relaxes each form and saddle to 0.01 eV/Å or for 110 steps, with a saddle kept from moving along its band. Any band still running 120 minutes into the search is stopped, and so is any relaxation at 180 minutes.", "Fixed settings of DFT's correction of a hop: it takes up to 10 quasi-Newton steps, which start from the potential's force constants and move no atom over 0.2 Å. They end once the next is predicted to change the energy by under 0.02 eV, or 0.06 after the last that is allowed, and that change is added. A saddle whose first forces reach 0.15 eV/Å (rms) is also tested by a step off it, if any step is left.", "The remaining notes are on the crystal's structure and ground state.", "r²SCAN puts the magnetic metals Cr, Fe and Co too low in energy beside many of their compounds, so one that has been made can seem unstable, most of all where that element is among its competing phases.", "r²SCAN can give a metal moments that are too large, or that the real one lacks, and can choose the wrong order."], "caution": "Some of these results are doubtful; see the notes after them.", "values": {"barrier_in_all_three_directions_eV": 4.53, "hops_calculated_in_DFT": [{"between": "B3 and B3", "length_Å": 3.51, "saddle_above_the_lowest_form_eV": 4.53}, {"between": "B1 and B3", "length_Å": 4.06, "direction": "in the ab plane", "saddle_above_the_lowest_form_eV": 4.61}], "neighbours_of_the_moving_atom": {"at_the_limiting_saddle": "2 B at 1.84 to 1.92 Å and 4 Cr at 1.89 to 1.93 Å", "nearest_other_atom_there": "B at 2.35 Å", "nearest_B_there_had_they_not_moved": "2.00 to 2.05 Å", "nearest_B_when_it_is_on_its_lattice_site": "2 at 1.75 Å"}, "size_correction_in_the_barrier_eV": 0.01, "by_the_learned_potential_alone": {"barrier_in_all_three_directions_eV": 4.41, "energies_along_the_limiting_hop_without_size_correction_eV": [0.74, 1.83, 3.51, 4.18, 4.52, 4.11, 3.63, 1.93, 0.75], "limiting_hop_bows_by_Å": 1.1}}, "structure": {"cell": {"a": 3.012, "b": 18.014, "c": 2.935}, "sites": [["Cr", "4c", 0, 0.0731, 0.25], ["Cr", "4c", 0, 0.7964, 0.25], ["B", "4c", 0, 0.3813, 0.25], ["B", "4c", 0, 0.4762, 0.25], ["B", "4c", 0, 0.6722, 0.25]], "relaxed_in": "r²SCAN", "starting_structure": "a measured one from the Crystallography Open Database"}, "ground_state": {"method": "r²SCAN", "program": "dft", "energy_above_hull_meV_per_atom": 12, "magnetic_order": "antiferromagnetic"}, "notes_on_the_results": {"notes": ["As the potential relaxes it, without DFT, the vacancy is lowest at B2. It is 0.40 eV higher at B1 and 0.74 eV higher at B3.", "The path also needs 3 other kinds of hop, with lower saddles, which this calculation left to the potential.", "The supercell's net moment is 0.2 μB with the vacancy at rest, and 0.0 at the saddle. Each was started from one pattern of spins, and other states of the spins or orbitals, which weren't searched, could shift the barrier.", "On the potential's vacancy and saddle, r²SCAN found forces of 0.18 eV/Å (rms). Relaxing them in r²SCAN moved atoms by up to 0.14 Å. That took 1 step for the vacancy and 4 steps for the saddle.", "Of 20 candidate hops, the potential has a finished band for 9. With no correction for the cell's size, it has the limiting hop's top at 4.52 eV. The lowest hops that this calculation left to the potential are one from B2 to B2, of 1.70 Å in the bc plane, with its top at 0.63 eV; one from B2 to B1, of 1.71 Å along b, at 1.03 eV; one from B1 to B3, of 1.75 Å in the bc plane, at 1.31 eV. Those with no finished band include one from B2 to B2, of 4.21 Å along ⟨101⟩, whose roughly relaxed middle lies at 3.64 eV.", "The easiest path, which crosses the crystal along c, takes 0.81 eV, by a calculation that rests partly on structures which only the potential relaxed.", "The potential's own barrier is rough, as any over 3 eV is, since a potential learns few cells that are so squeezed. PET-OMat takes no spins as input, and learned mostly from parallel ones.", "In the supercell the potential has 0.63 eV for the saddle that limits its own easiest path, and on the same structures, with no atom moved, a second potential, MACE-MPA-0, has 0.46 eV.", "The remaining notes are on the crystal's structure and ground state.", "In its magnetic order, a distortion strains the crystal by up to 0.2% and shifts atoms by up to 0.01 Å, which is averaged out in the structure that is given."]}, "run_times": {"this_property": ["The learned potential PET-OMat, relaxations and nudged elastic bands for a vacancy's hops, then single points of the smaller cell in MACE-MPA-0 (119 atoms, at least 9 paths, minima and saddles relaxed again with 239 atoms): 47 min on 16 vCPUs (AMD EPYC).", "The learned potential PET-OMat, finite-difference Hessian to precondition DFT's steps, 3 runs (119 atoms): 2.2 to 2.6 min each on 4 vCPUs (AMD EPYC), summing to 7.2 min.", "r²SCAN single point, 11 runs (119 atoms, 72 k-points, spin-polarised): 7.8 to 18 min each on 16 vCPUs (AMD EPYC), summing to 2.5 h.", "Together these used 53 vCPU-hours."]}}